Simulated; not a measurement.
{"formula": "C16H11Cl4CsO6", "space_group": "P-1", "property": "Seebeck coefficient against doping and temperature", "of": {"carriers": "holes"}, "method": {"name": "Boltzmann equation at a constant relaxation time, on HSE06's bands with spin–orbit coupling, as our own script fitted them to its levels and r²SCAN's", "program": "The DFT code and BoltzTraP2 26.3.1", "known_error": "In our only tests with gaps over 1 eV in r²SCAN, on three oxides and TiCoSb, whose gaps reach 2.2 eV, it fell short of all 14 measured coefficients, typically by a third. Our checks add no k-points between the lines that a note describes, so a value can occasionally be off by several times what they show, above all where many bands cross near an edge, as in a supercell."}, "notes": ["Each mass is that of one parabolic band with as many holes and the same conductivity or Seebeck coefficient.", "While one sign of carrier conducts, the coefficient depends on how the relaxation time changes with energy, and not on its length. The second set of values has scattering in proportion to the density of states, which in doped crystals missed measurements by more, nearly always falling short, and sometimes had the wrong sign.", "The highest power factor is sought among the dopings of 10¹⁷ to 10²¹ per cm³ that give the coefficient the carriers' own sign, and leave the Fermi level within 0.5 eV of the gap.", "Doping only moves the Fermi level in the static crystal's bands, which is crude at 10²¹ per cm³. Phonon drag and polarons are left out, and whether the crystal can be so doped or so heated isn't calculated.", "The remaining notes are on the crystal's structure and ground state.", "The gap in r²SCAN+rVV10 is typically 20 to 30% too narrow, by our tests."], "caution": "Some of these results are doubtful; see the notes after them.", "values": {"net_doping_per_cm3": [1e+18, 1e+19, 1e+20, 1e+21], "seebeck_coefficient_microvolt_per_K": {"300 K": [720, 522, 322, 116], "600 K": [749, 551, 351, 144], "900 K": [760, 561, 362, 154]}, "seebeck_coefficient_with_scattering_by_density_of_states_microvolt_per_K": {"300 K": [736, 538, 338, 133], "600 K": [762, 563, 364, 155], "900 K": [768, 569, 370, 161]}, "seebeck_coefficient_by_axis_microvolt_per_K": {"best conducting": {"300 K": [722, 523, 324, 118], "600 K": [750, 551, 352, 144], "900 K": [760, 561, 362, 153]}, "second": {"300 K": [709, 510, 310, 90], "600 K": [737, 539, 340, 135], "900 K": [762, 563, 365, 164]}, "third": {"300 K": [null, null, null, null], "600 K": [null, null, null, null], "900 K": [null, null, null, null]}}, "conductivity_over_relaxation_time_1e18_per_ohm_m_s": {"300 K": [0.0053, 0.053, 0.52, 4.9], "600 K": [0.0045, 0.045, 0.44, 4.1], "900 K": [0.0037, 0.037, 0.36, 3.3]}, "conductivity_over_relaxation_time_by_axis_1e18_per_ohm_m_s": {"best conducting": {"300 K": [0.015, 0.15, 1.5, 14], "600 K": [0.013, 0.13, 1.3, 12], "900 K": [0.011, 0.11, 1.0, 9.5]}, "second": {"300 K": [0.00066, 0.0066, 0.066, 0.58], "600 K": [0.0005, 0.005, 0.049, 0.42], "900 K": [0.0004, 0.004, 0.04, 0.35]}, "third": {"300 K": [null, null, null, null], "600 K": [null, null, null, null], "900 K": [null, null, null, null]}}, "fermi_level_below_the_valence_band_top_eV": {"300 K": [-0.17, -0.11, -0.05, 0.03], "600 K": [-0.37, -0.25, -0.13, 0.01], "900 K": [-0.59, -0.41, -0.23, -0.03]}, "conductivity_mass_in_electron_masses": {"300 K": [5.4, 5.4, 5.4, 5.7], "600 K": [6.3, 6.3, 6.4, 6.9], "900 K": [7.7, 7.7, 7.7, 8.5]}, "seebeck_mass_in_electron_masses": {"300 K": [5.8, 5.8, 5.7, 4.3], "600 K": [3.6, 3.6, 3.6, 2.9], "900 K": [2.6, 2.6, 2.6, 2.1]}, "highest_power_factor_over_relaxation_time_1e10_W_per_m_K2_s": {"300 K": 8.3, "600 K": 9.4, "900 K": 8.5}, "doping_at_that_power_factor_per_cm3": {"300 K": 5e+20, "600 K": 6e+20, "900 K": 6e+20}, "seebeck_coefficient_at_that_power_factor_microvolt_per_K": {"300 K": 183, "600 K": 194, "900 K": 197}, "gap_of_these_bands_eV": 4.51}, "structure": {"cell": {"a": 4.842, "b": 7.16, "c": 14.808, "alpha": 99.39, "beta": 94.04, "gamma": 106.13}, "sites": [["Cs", "1a", 0, 0, 0], ["H", "1c", 0, 0.5, 0], ["H", "2i", 0.1421, 0.5597, 0.7381], ["H", "2i", 0.2235, 0.4516, 0.3877], ["H", "2i", 0.3248, 0.5451, 0.8827], ["H", "2i", 0.341, 0.9442, 0.6223], ["H", "2i", 0.5002, 0.5419, 0.2099], ["C", "2i", 0.0305, 0.5763, 0.2867], ["C", "2i", 0.0449, 0.7432, 0.2478], ["C", "2i", 0.2371, 0.5813, 0.3578], ["C", "2i", 0.275, 0.9151, 0.2823], ["C", "2i", 0.3941, 0.6231, 0.0831], ["C", "2i", 0.3907, 0.4186, 0.8495], ["C", "2i", 0.4625, 0.7529, 0.3899], ["C", "2i", 0.4844, 0.9211, 0.3522], ["O", "2i", 0.1469, 0.2485, 0.8211], ["O", "2i", 0.1718, 0.4692, 0.0548], ["O", "2i", 0.4323, 0.7841, 0.0596], ["Cl", "2i", 0.2935, 0.1279, 0.2387], ["Cl", "2i", 0.2793, 0.2395, 0.5212]], "relaxed_in": "r²SCAN+rVV10", "starting_structure": "a measured one from the Crystallography Open Database"}, "ground_state": {"method": "r²SCAN+rVV10", "program": "dft", "energy_above_hull_meV_per_atom": 271, "magnetic_order": "none"}, "notes_on_the_results": {"notes": ["The holes are so heavy that they may hop rather than move in bands, which the calculation assumes.", "The bands are r²SCAN's, corrected by a fit to HSE06's own levels at 37 k-points. Near the edges the fit misses a point that is left out of it by about 2 meV, on average.", "The bands have a gap of 4.51 eV, against a gap of 3.71 eV in r²SCAN with spin–orbit coupling.", "The sums count the calculated bands' states within 1.2 eV of the band edges, with BoltzTraP2's limit on the Fermi function's argument (fd._FD_XMAX) set to 60. For the second set, our script finds the mean squared velocity at each energy in bins of 0.005 meV, on up to eight randomly shifted k-meshes.", "BoltzTraP2 interpolated the bands from 724 k-points that symmetry leaves distinct, and misses further points near the edges by about 1 meV. The crystal's lattice planes lie up to 14.5 Å apart, so each k-point near a band edge was put on a line of 16 across the zone, at right angles to those planes. As a check, the sums were repeated with lines of half as many, and with a Fourier series that is smoother from one line to the next, each time with other random shifts. That changes the given tables of Seebeck coefficients and conductivities by 5% or less, with a coefficient's size taken as at least 86 μV/K and at most 500. Any that it changes by over 5%, or doesn't give, is null, as is an axis's coefficient wherever its conductivity is. So is any mass or power factor that rests on one, or itself changes by over 10%, or whose best doping isn't settled. The values along an axis are null wherever it conducts under 2% as well as the best, since the fit's errors of a few meV can exceed the bands' own dispersion along it.", "The values without an axis are for grains of all orientations side by side. In so low a symmetry the axes are the conductivity's principal ones, which are found anew at each doping and temperature. It can conduct under 5% as well along the second and along the third as it does at best, so the coefficient there is of little use."]}, "run_times": {"this_property": ["r²SCAN single point, 2 runs (38 atoms): 12 s (24 k-points) and 16 s (96 k-points) on 16 vCPUs (AMD EPYC).", "r²SCAN single point with band energies, 2 runs (38 atoms, 24 k-points): 14 s (bands at 52 k-points) and 19 s (bands at 102 k-points) on 16 vCPUs (AMD EPYC).", "r²SCAN+SOC single point with band energies, 4 runs (38 atoms, 24 k-points): from 24 s (bands at 7 k-points) to 84 s (bands at 50 k-points) on 16 vCPUs (Intel Xeon), summing to 4.0 min.", "Gaussian-process model of a hybrid's correction to the bands, 3 runs: 1 to 2 s each on 4 vCPUs (AMD EPYC), summing to 4 s.", "HSE06+SOC single point with band energies, 3 runs (38 atoms, 12 k-points, light settings): from 2.4 min to 3.0 min (both of those: bands at 9 k-points) on 32 vCPUs (Intel Xeon), summing to 7.9 min.", "r²SCAN+SOC single point with band energies, 7 runs (38 atoms, 24 k-points): from 66 s to 3.2 min (both of those: bands at 88 k-points) on 16 vCPUs (Intel Xeon), summing to 15 min.", "BoltzTraP2, band interpolation and Boltzmann transport, 3 runs (38 atoms, 11 bands): from 10 s (364 irreducible k-points) to 33 s (724 irreducible k-points) on 4 vCPUs (AMD EPYC), summing to 74 s.", "Together these used 9.7 vCPU-hours."]}}